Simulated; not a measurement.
{"formula": "Cs2AgRuCl6", "space_group": "Fm-3m", "property": "a calculation that gave no result", "of": {"calculation": "a fit to the energies of spin orders", "settings": {"transition": "Néel"}}, "method": {"name": "a fit to the energies of spin orders, for the crystal as relaxed in r²SCAN+rVV10", "program": "The DFT code for the ground state"}, "notes": ["The remaining notes are on the crystal's structure and ground state.", "Without a U, the gap in r²SCAN+rVV10 of a compound with moments on an open d shell can be several times too narrow.", "r²SCAN+rVV10 can choose the wrong magnetic order, or give one to a crystal that really has none."], "caution": "Some of these results are doubtful; see the notes after them.", "structure": {"cell": {"a": 10.142}, "sites": [["Cs", "8c", 0.25, 0.25, 0.25], ["Ag", "4a", 0, 0, 0], ["Ru", "4b", 0.5, 0.5, 0.5], ["Cl", "24e", 0.2644, 0, 0]], "relaxed_in": "r²SCAN+rVV10", "starting_structure": "a calculated one from the Alexandria database"}, "ground_state": {"method": "r²SCAN+rVV10", "program": "dft", "energy_above_hull_meV_per_atom": 3, "magnetic_order": "antiferromagnetic"}, "notes_on_the_results": {"notes": ["Those differ slightly, which adds to the error of any difference between the runs, and can by itself fail a check.", "The script that sets up and analyses its runs stopped with an error, which tells nothing about the crystal or the program.", "The remaining notes are on the crystal's structure and ground state.", "The ground state leaves out spin–orbit coupling, which is strong on Ru, and can change or remove the moments, and with them the order and any gap."]}, "run_times": {"this_calculation": ["r²SCAN+rVV10 single point, 4 runs (spin-polarised): from 8 s (20 atoms, 32 k-points) to 38 s (40 atoms, 16 k-points) on 16 vCPUs (Intel Xeon), summing to 94 s.", "r²SCAN+rVV10 single point, 2 runs (20 atoms, 36 k-points, spin-polarised): 30 to 41 s each on 4 vCPUs (Intel Xeon).", "r²SCAN+rVV10 single point, 2 runs (spin-polarised): 36 s (20 atoms, 32 k-points) and 87 s (40 atoms, 16 k-points) on 16 vCPUs (Intel Xeon).", "UppASD, classical Heisenberg Monte Carlo temperature scan with the model's ground state, unfinished (2 spins and 12 couplings per cell, supercells of some thousands of spins): 29 s on 16 vCPUs (Intel Xeon).", "Together these used 70 vCPU-minutes."]}}